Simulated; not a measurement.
{"formula": "MgSnAs2", "space_group": "I-42d", "property": "shifts of the vibrations at Γ with pressure", "method": {"name": "harmonic modes at Γ, from force constants by displacements in r²SCAN+rVV10, in cells with 2% less and more volume, with the shape and atoms relaxed", "program": "The DFT code, with our own scripts for the modes and their slopes", "known_error": "In our tests on 14 insulators without moments, half of 62 measured slopes, all under 10 cm⁻¹ per GPa, were met within 0.4, and nine in ten within 1.1."}, "notes": ["A Grüneisen parameter is −d ln ν/d ln V, and a slope is that times the frequency over the bulk modulus, both at zero pressure and 0 K.", "In our tests, two codes' Grüneisen parameters differed by up to 0.15 for lines above 170 cm⁻¹, and mostly by up to 0.4 for those from 90 to 150, and none under 90 was compared. For a line near 90 cm⁻¹ that pressure softens fast, they were −5.9 and −4.4.", "Polar modes are taken at their transverse frequencies.", "The values leave out spin–orbit coupling."], "caution": "The crystal's structure or ground state is in some doubt; see the notes after the results.", "structure": {"cell": {"a": 6.072, "c": 11.871}, "sites": [["Mg", "4a", 0, 0, 0], ["Sn", "4b", 0, 0, 0.5], ["As", "8d", 0.2499, 0.25, 0.125]], "relaxed_in": "r²SCAN+rVV10", "starting_structure": "a calculated one from the Materials Project"}, "values": {"highest_mode_slope_cm-1_per_GPa": 8.5, "highest_mode_gruneisen_parameter": 1.59, "least_gruneisen_parameter_of_modes_from_50_cm-1": -2.2, "modes": [{"frequency_cm-1": 65, "symmetry": "E", "allowed_in": "Raman and infrared", "gruneisen_parameter": -2.2, "slope_cm-1_per_GPa": -2.6, "kinetic_energy_and_motion": "As 51%, Sn 38%"}, {"frequency_cm-1": 88, "symmetry": "B2", "allowed_in": "Raman and infrared", "gruneisen_parameter": -0.8, "slope_cm-1_per_GPa": -1.2, "kinetic_energy_and_motion": "As 53%, Sn 27%, Mg 20%"}, {"frequency_cm-1": 93, "symmetry": "E", "allowed_in": "Raman and infrared", "gruneisen_parameter": -0.6, "slope_cm-1_per_GPa": -1.0, "kinetic_energy_and_motion": "As 59%, Sn 28%"}, {"frequency_cm-1": 94, "symmetry": "B1", "allowed_in": "Raman", "gruneisen_parameter": -0.6, "slope_cm-1_per_GPa": -0.9, "kinetic_energy_and_motion": "Sn 46%, As 40%"}, {"frequency_cm-1": 169, "symmetry": "A2", "allowed_in": "neither Raman nor infrared", "gruneisen_parameter": 1.2, "slope_cm-1_per_GPa": 3.6, "kinetic_energy_and_motion": "As 100%"}, {"frequency_cm-1": 181, "symmetry": "A1", "allowed_in": "Raman", "gruneisen_parameter": 1.21, "slope_cm-1_per_GPa": 4.0, "kinetic_energy_and_motion": "As 100%"}, {"frequency_cm-1": 193, "symmetry": "A2", "allowed_in": "neither Raman nor infrared", "gruneisen_parameter": 1.18, "slope_cm-1_per_GPa": 4.1, "kinetic_energy_and_motion": "As 100%; stretches Sn–As"}, {"frequency_cm-1": 203, "symmetry": "E", "allowed_in": "Raman and infrared", "gruneisen_parameter": 1.05, "slope_cm-1_per_GPa": 3.9, "kinetic_energy_and_motion": "Sn 55%, As 29%, Mg 16%; stretches Sn–As"}, {"frequency_cm-1": 209, "symmetry": "B1", "allowed_in": "Raman", "gruneisen_parameter": 1.07, "slope_cm-1_per_GPa": 4.1, "kinetic_energy_and_motion": "Sn 53%, As 39%; stretches Sn–As"}, {"frequency_cm-1": 224, "symmetry": "E", "allowed_in": "Raman and infrared", "gruneisen_parameter": 1.34, "slope_cm-1_per_GPa": 5.5, "kinetic_energy_and_motion": "As 63%, Sn 36%; stretches Sn–As"}, {"frequency_cm-1": 227, "symmetry": "B2", "allowed_in": "Raman and infrared", "gruneisen_parameter": 1.2, "slope_cm-1_per_GPa": 4.9, "kinetic_energy_and_motion": "As 67%, Sn 32%; stretches Sn–As"}, {"frequency_cm-1": 275, "symmetry": "E", "allowed_in": "Raman and infrared", "gruneisen_parameter": 1.78, "slope_cm-1_per_GPa": 8.9, "kinetic_energy_and_motion": "Mg 76%, As 23%; stretches Mg–As"}, {"frequency_cm-1": 288, "symmetry": "E", "allowed_in": "Raman and infrared", "gruneisen_parameter": 1.69, "slope_cm-1_per_GPa": 8.8, "kinetic_energy_and_motion": "Mg 76%, As 24%; stretches Mg–As"}, {"frequency_cm-1": 290, "symmetry": "B2", "allowed_in": "Raman and infrared", "gruneisen_parameter": 1.63, "slope_cm-1_per_GPa": 8.6, "kinetic_energy_and_motion": "Mg 71%, As 29%; stretches Mg–As"}, {"frequency_cm-1": 294, "symmetry": "B1", "allowed_in": "Raman", "gruneisen_parameter": 1.59, "slope_cm-1_per_GPa": 8.5, "kinetic_energy_and_motion": "Mg 78%, As 21%; stretches Mg–As"}], "bulk_modulus_GPa": 55, "percent_change_of_axes_for_1_percent_of_volume": {"a": 0.34, "c": 0.33}}, "ground_state": {"method": "r²SCAN+rVV10", "program": "dft", "energy_above_hull_meV_per_atom": 0, "magnetic_order": "none"}, "notes_on_the_results": {"notes": ["A separate calculation of its harmonic spectrum, by frozen waves, found no imaginary mode at its own wavevectors.", "The remaining notes are on the crystal's structure and ground state.", "At its size, the gap in r²SCAN+rVV10 is typically 20 to 40% too narrow, by our tests, and can be under half the real one."]}, "run_times": {"this_property": ["r²SCAN+rVV10 relaxation in a fixed cell, 3 runs (8 atoms, 200 k-points): from 18 s to 67 s (both of those: 3 steps) on 4 vCPUs, summing to 1.8 min.", "r²SCAN+rVV10 relaxation in a fixed cell, 2 runs (8 atoms, 200 k-points): 6 s (2 steps) and 8 s (1 step) on 16 vCPUs.", "r²SCAN+rVV10 finite-difference Γ-point phonons with their ground state, 3 runs (8 atoms, 5×5×5 k-mesh): 36 to 44 s each on 16 vCPUs (AMD EPYC), summing to 1.9 min.", "Together these used 42 vCPU-minutes."]}}